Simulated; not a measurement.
{"formula": "K2TlGeBr5", "space_group": "Cmc2_1", "property": "orbital make-up of the electronic states", "method": {"name": "r²SCAN+rVV10, with Löwdin's projections of the states", "program": "our DFT code", "known_error": "In our tests on 61 crystals, our DFT code and VASP agreed within 0.05 eV on a centre and 1 point on a share nine times in ten, but another choice of orbitals often changes a share by 10 to 60% of itself, and typically moves a centre by 0.1 eV, or by 0.3 for an early metal's d and 0.7 for a metal's p."}, "notes": ["Our DFT code projects the states on free atoms' orbitals, made orthogonal by Löwdin's method, and our own script averages over energy, so counts and shares are approximate.", "A shell's centre is the mean energy of the middle 80% of its filled states, over all its element's atoms, and its marks are the means around their 10% and 90% points. Its count includes its share of the bonds, so a formally empty shell has one too.", "Energies are from the valence-band top, and states are counted down to −17 eV. A shell may have gaps between its marks, so its centre is a mean and needn't be a level. Weight in a distant band can pull a mark far out, and the centre too.", "The shares of the highest filled and the lowest empty state are means over any states that are degenerate with them. Those within 0.3 eV can differ, since a flatter band nearby can outweigh that state.", "The rest of the states lies in shells that aren't named, such as most elements' outer s, or in no orbital, as between the atoms. Most metals' empty p shells aren't projected on, so their neighbours' counts and shares take in part of that weight.", "These states are calculated without spin–orbit coupling, which would split Br 4p and Tl 6p.", "The remaining notes are on the crystal's structure and ground state.", "Without spin–orbit coupling, the gap in r²SCAN+rVV10 of a halide of Tl or Pb is typically about 10% too narrow."], "caution": "The crystal's structure or ground state is in some doubt; see the notes after the results.", "values": {"filled_shells": {"K 3p": {"electrons_per_atom": 6.0, "centre_eV": -13.59, "lower_mark_eV": -13.8, "upper_mark_eV": -13.4}, "Tl 6s": {"electrons_per_atom": 1.9, "centre_eV": -4.52, "lower_mark_eV": -5.5, "upper_mark_eV": -1.2}, "Tl 6p": {"electrons_per_atom": 0.9, "centre_eV": null, "lower_mark_eV": null, "upper_mark_eV": -1.7}, "Ge 4s": {"electrons_per_atom": 1.9, "centre_eV": -6.78, "lower_mark_eV": -10.6, "upper_mark_eV": -0.9}, "Ge 4p": {"electrons_per_atom": 1.7, "centre_eV": null, "lower_mark_eV": null, "upper_mark_eV": -1.9}, "Br 4p": {"electrons_per_atom": 5.5, "centre_eV": -2.58, "lower_mark_eV": -4.4, "upper_mark_eV": -1.4}}, "shares_within_0.3_eV_of_the_valence_band_top_percent": {"Br 4p": 58, "Ge 4s": 29, "Ge 4p": 8, "Tl 6s": 2, "Tl 6p": 1, "the rest": 2}, "shares_within_0.3_eV_of_the_conduction_band_bottom_percent": {"Ge 4p": 71, "Br 4p": 10, "Tl 6p": 3, "Ge 4s": 1, "the rest": 14}, "shares_of_the_highest_filled_state_percent": {"Br 4p": 60, "Ge 4s": 32, "Ge 4p": 5, "Tl 6s": 1, "Tl 6p": 1, "the rest": 1}, "shares_of_the_lowest_empty_state_percent": {"Ge 4p": 76, "Br 4p": 5, "Tl 6p": 2, "the rest": 16}}, "structure": {"cell": {"a": 5.309, "b": 18.611, "c": 11.788}, "sites": [["K", "4a", 0, 0.1024, 0], ["K", "4a", 0, 0.1503, 0.3618], ["Tl", "4a", 0, 0.2056, 0.6687], ["Ge", "4a", 0, 0.4763, 0.253], ["Br", "4a", 0, 0.0185, 0.7283], ["Br", "4a", 0, 0.276, 1.002], ["Br", "4a", 0, 0.3406, 0.3329], ["Br", "4a", 0, 0.3702, 0.6827], ["Br", "4a", 0, 0.4776, 0.9525]], "relaxed_in": "r²SCAN+rVV10", "starting_structure": "a calculated one from the Alexandria database"}, "ground_state": {"method": "r²SCAN+rVV10", "program": "our DFT code", "energy_above_hull_meV_per_atom": 51, "magnetic_order": "none"}, "notes_on_the_results": {"notes": ["Part of Tl 6p lies far down, among the s bands, which pull its lower mark down to −14.7 eV, and can pull its centre too, which comes out at −4.56 eV, so neither is given as a value.", "Part of Ge 4p lies far down, among the s bands, which pull its lower mark down to −15.0 eV, and can pull its centre too, which comes out at −5.11 eV, so neither is given as a value.", "The highest energy at which K 3p holds most of the states is −13.36 eV, and the next band begins 2.40 eV above that.", "The remaining notes are on the crystal's structure and ground state.", "The crystal's relaxation moved far from the starting structure."]}, "run_times": {"this_property": ["Our DFT code, r²SCAN+rVV10 single point with density of states (18 atoms, 75 k-points, 605-point k-mesh for the density of states): 81 s on 16 vCPUs (AMD EPYC)."]}}